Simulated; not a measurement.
{"formula": "Y6BiSb2Se3", "space_group": "C2/m", "property": "electric field gradients and quadrupole couplings", "method": {"name": "r²SCAN+rVV10", "program": "dft", "known_error": "In our tests on 74 crystals, 83 quadrupole couplings of various elements lay typically 10% from the measured ones, and within 25% four times in five, though small ones can be far off."}, "notes": ["The gradients are for atoms at rest. Vzz is the tensor's principal value of largest size. A coupling is the size of eQVzz/h, for the isotope's tabulated quadrupole moment Q (Stone, IAEA, INDC(NDS)-0833, 2021, and for Bi arXiv:2503.19488). A site's number counts its element's sites in the structure's order. The gradients are calculated with harder PAW data than usual, which can change the gradients at elements other than Bi by about a tenth.", "Spin–orbit coupling is left out, which can move the gradients at and beside Bi and Sb. In our tests it moved some heavy elements' by next to nothing, and Bi's in Bi₂Se₃ by over half."], "caution": "Some of these results are doubtful; see the notes after them.", "values": {"sites": {"Y1": {"Vzz_1e21_V_per_m2": 0.53, "asymmetry": 0.08}, "Y2": {"Vzz_1e21_V_per_m2": 0.46, "asymmetry": 0.48}, "Y3": {"Vzz_1e21_V_per_m2": 0.37, "asymmetry": 0.45}, "Bi": {"Vzz_1e21_V_per_m2": 3.78, "asymmetry": 0.09, "Vzz_axis": "at 56° to its shortest bond (to Y)", "isotope": "209Bi", "quadrupole_coupling_size_MHz": 38.6, "highest_NQR_line_MHz": 6.43}, "Sb": {"Vzz_1e21_V_per_m2": 2.37, "asymmetry": 0.0, "isotope": "121Sb", "quadrupole_coupling_size_MHz": 31.1, "highest_NQR_line_MHz": 9.34}, "Se1": {"Vzz_1e21_V_per_m2": -3.59, "asymmetry": 0.24}, "Se2": {"Vzz_1e21_V_per_m2": -3.65, "asymmetry": 0.04}}}, "structure": {"cell": {"a": 18.425, "b": 4.237, "c": 8.453, "beta": 102.98}, "sites": [["Y", "4i", 0.1648, 0, 0.5888], ["Y", "4i", 0.1713, 0, 0.0789], ["Y", "4i", 0.4978, 0, 0.2617], ["Bi", "2a", 0, 0, 0], ["Sb", "4i", 0.3334, 0, 0.667], ["Se", "2c", 0, 0, 0.5], ["Se", "4i", 0.3341, 0, 0.1672]], "relaxed_in": "r²SCAN+rVV10", "starting_structure": "a calculated one from the Alexandria database"}, "ground_state": {"method": "r²SCAN+rVV10", "program": "dft", "energy_above_hull_meV_per_atom": 13, "magnetic_order": "none"}, "notes_on_the_results": {"notes": ["At Bi, a coarser mesh of k-points changes the gradient by 9%.", "By Löwdin's projections, Bi's p orbital along the axis of Vzz holds 1.33 electrons, and the two across it 1.31 each on average. These counts move charge from anions to cations, so they compare only between sites with like neighbours, and to about 0.03 electron. In our tests an imbalance of under 0.2 electron followed the gradient poorly.", "At Y1, Y2, Y3, Sb, Se1 and Se2, a coarser mesh of k-points may change the gradient by up to a quarter, or by 0.04 × 10²¹ V/m² where it is small."]}, "run_times": {"this_property": ["r²SCAN+rVV10 single point with electric field gradients, 2 runs (12 atoms, 800 eV cutoff): 42 s (288 k-points) and 84 s (648 k-points) on 16 vCPUs (AMD EPYC).", "r²SCAN+rVV10 single point (12 atoms, 288 k-points): 24 s on 16 vCPUs (AMD EPYC).", "Together these used 40 vCPU-minutes."]}}